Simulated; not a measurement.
{"material": "amorphous Si₇₁Al₂₉ oxide", "nominal_atomic_percent": {"Al": 10.16, "O": 64.97, "Si": 24.87}, "how_its_cells_were_made": "The learned potential PET-MAD-S 1.6 cooled 6 melts of about 99 atoms (starting temperature 4100 to 4500 K) at 90 to 99 K/ps, with its pressure corrected to DFT's, to 45% of their starting temperature, and then to 300 K in a few ps. VASP, in r²SCAN+rVV10 without spin, then relaxed each glass's atoms and volume at 0 K. Springs kept the hot anions from pairing. So fast a quench leaves more disorder than a real glass has, and the composition may really crystallise or unmix.", "cell": "Number 1 of 6. One cell's values scatter about the glass's.", "atoms_in_the_cell": {"Al": 10, "O": 65, "Si": 25}, "structure": {"method": "A learned potential's quench, last relaxed in r²SCAN+rVV10 by our DFT code.", "cubic_cell_side_angstrom": 11.136, "positions_angstrom": {"Al": [[2.79, 6.15, 10.34], [1.61, 7.41, 1.49], [10.92, 4.99, 9.45], [7.1, 0.52, 7.96], [5.33, 0.13, 5.06], [2.5, 11.04, 5.27], [5.69, 8.72, 3.25], [9.62, 2.86, 10.81], [3.87, 4.11, 5.51], [8.92, 1.25, 4.22]], "O": [[5.47, 0.38, 8.53], [9.71, 6.51, 6.17], [5.13, 2.77, 10.89], [7.94, 2.53, 10.91], [10.64, 4.29, 4.85], [8.16, 8.58, 5.69], [3.02, 7.21, 8.99], [2.96, 1.43, 10.61], [3.76, 0.37, 4.03], [0.18, 4.82, 7.42], [4.56, 8.08, 4.38], [8.82, 7.86, 0.49], [10.43, 1.72, 0.67], [6.31, 6.98, 0.39], [5.67, 6.86, 9.0], [4.43, 6.85, 6.73], [10.78, 8.35, 4.82], [6.9, 4.42, 3.98], [1.3, 7.4, 3.12], [7.16, 8.1, 2.62], [10.19, 8.87, 7.32], [10.6, 1.87, 3.48], [3.28, 2.94, 4.31], [10.43, 6.6, 9.86], [6.77, 4.75, 10.25], [2.47, 3.53, 0.67], [10.91, 10.68, 1.9], [1.17, 10.7, 10.67], [8.42, 10.6, 8.32], [10.17, 2.05, 6.87], [1.63, 4.84, 9.33], [4.82, 9.36, 1.92], [9.02, 10.88, 5.02], [8.16, 5.85, 1.95], [3.75, 10.07, 10.77], [2.83, 4.18, 6.9], [0.27, 8.36, 0.59], [4.67, 9.06, 8.04], [4.04, 10.92, 6.3], [2.19, 7.45, 5.54], [8.83, 4.26, 6.84], [7.72, 2.13, 8.04], [5.48, 3.53, 5.98], [1.76, 9.76, 4.47], [1.21, 2.47, 8.18], [3.82, 5.56, 4.59], [6.73, 11.06, 6.27], [2.83, 10.95, 8.54], [6.62, 3.75, 1.59], [9.12, 3.71, 2.71], [10.07, 9.3, 9.84], [6.4, 10.08, 4.21], [4.03, 1.88, 1.91], [11.04, 0.07, 8.25], [7.94, 2.34, 5.1], [5.68, 1.8, 4.11], [0.62, 4.08, 2.47], [8.6, 0.79, 2.54], [2.16, 9.61, 1.67], [1.51, 5.86, 0.61], [3.12, 7.64, 0.58], [9.78, 3.49, 9.12], [1.33, 0.88, 6.08], [4.29, 5.4, 10.72], [10.91, 4.15, 11.12]], "Si": [[4.09, 1.88, 3.49], [7.68, 10.07, 5.31], [7.58, 7.25, 1.36], [10.08, 0.94, 2.0], [0.78, 9.96, 0.9], [9.04, 2.9, 7.7], [7.67, 4.47, 2.56], [6.55, 3.11, 4.89], [10.1, 7.94, 10.67], [5.73, 6.0, 10.36], [2.66, 11.08, 10.13], [10.56, 3.56, 3.41], [3.7, 2.47, 0.43], [3.61, 9.16, 0.95], [1.63, 4.02, 7.88], [6.61, 3.39, 11.13], [1.24, 8.25, 4.49], [0.43, 1.3, 7.32], [9.71, 8.11, 5.99], [9.9, 10.04, 8.4], [10.13, 4.99, 6.24], [1.1, 4.31, 0.95], [4.39, 7.48, 8.2], [4.31, 10.61, 7.92], [3.76, 7.0, 5.26]]}}, "density": {"method": "The volume that VASP's r²SCAN+rVV10 gave after the learned potential's quench.", "known_error": "It was 4% from the measured density (root mean square) in 45 oxide glasses and dense films.", "g_per_cm3": 2.42}, "thermal_conductivity": {"method": "Calculated by the harmonic theory of Allen and Feldman, in r²SCAN+rVV10 without spin, by our plane-wave PAW DFT code. That relaxed the cell's atoms again at its volume, to 0.003 eV/Å, and found its force constants by perturbation theory, at 500 eV and Γ. They were interpolated to 4×4×4 wavevectors, with the long-ranged forces of the Born charges. A mode's diffusivity sums its couplings to the others by the heat flux, and we gave that sum's delta function a Gaussian's standard deviation of 1.5 meV, which is four spacings of the lower half of the modes. The modes have Bose–Einstein statistics, and the structure is frozen at every temperature. Anharmonicity, the long free paths of sound waves, any electrons' heat and a film's interfaces are left out.", "known_error": "It usually reads low, and it failed its check on films. For about 55 bulk oxide glasses at room temperature, it gave a median 0.8 of the measured value, and 0.65 to 1.1 for eight in ten. About a quarter of those were measured as diffusivities, which we multiplied by our own heat capacities. For 19 oxide and nitride films the median was 0.8 too, but that range was 0.5 to 1.6, and it predicted the changes between one laboratory's films no better than assuming none. In–Zn and In–Ga–Zn oxides read 0.45 to 0.75, and no oxide of Hf or Zr could be checked. Other temperatures are nearly unchecked, and the cold values can be much lower still, as Si₃N₄'s was at 100 K.", "at_300_k_w_per_m_k": 0.957, "along_x_y_and_z_at_300_k_w_per_m_k": [0.914, 1.01, 0.951], "by_temperature_w_per_m_k": {"100 K": 0.454, "150 K": 0.646, "200 K": 0.782, "250 K": 0.882, "300 K": 0.957, "400 K": 1.06, "500 K": 1.12, "600 K": 1.16}}, "dielectric_response": {"method": "Perturbation theory in r²SCAN+rVV10 by our DFT code, on a shifted 2×2×2 mesh, with the ions' part from the harmonic modes at Γ. One soft mode can dominate that part in a cell.", "known_error": "These weren't themselves checked against measurements. In 356 oxide cells both constants were a median 2% above those of a method in VASP, whose static constant erred by about 25% against measured oxides. That one was 1.6 to 1.8 times too high for five of nine films with much La or Zr, and only 0.4 to 0.6 of the four highest measured constants, those of Nb₂O₅, SrTa₂O₆, LaLuO₃ and a bismuth borate.", "electronic_dielectric_constant": 2.29, "static_dielectric_constant": 4.8, "mean_born_charges_e": {"Al": 2.7, "O": -1.64, "Si": 3.19}}, "run_times": ["r²SCAN+rVV10 relaxation, perturbation theory with a field and Allen–Feldman sums in our DFT code (100 atoms): 380 s on 16 vCPUs (AMD EPYC)."]}